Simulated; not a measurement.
{"formula": "Rb2BeGeBr6", "space_group": "R3", "property": "spin–orbit splittings at the band edges", "method": {"name": "r²SCAN with spin–orbit coupling", "program": "dft", "known_error": "In our tests on 11 semiconductors with no atom heavier than tellurium, r²SCAN's split-off energies were typically 5% under the measured ones (in Carrier and Wei, arXiv:cond-mat/0403409), while its gaps are usually too narrow, and its spin splittings have had only one test against measurement (Sakano et al., arXiv:1205.3005)."}, "notes": ["The bands, and so the gap, were made self-consistent with spin–orbit coupling, with no atom moved.", "Coordinates of k are in the reciprocal axes of the conventional cell.", "The remaining notes are on the crystal's structure and ground state.", "The gap of a halide in r²SCAN+rVV10 is typically 25 to 35% too narrow, by our tests."], "caution": "The crystal's structure or ground state is in some doubt; see the notes after the results.", "structure": {"cell": {"a": 7.494, "c": 20.635}, "sites": [["Rb", "3a", 0, 0, 0], ["Rb", "3a", 0, 0, 0.4985], ["Be", "3a", 0, 0, 0.2042], ["Ge", "3a", 0, 0, 0.7478], ["Br", "9b", 0.1383, 0.8042, 0.3538], ["Br", "9b", 0.1486, 0.3496, 0.8619]], "relaxed_in": "r²SCAN+rVV10", "starting_structure": "a calculated one from the Alexandria database"}, "values": {"r²SCAN_gap_without_the_coupling_eV": 3.27, "r²SCAN_gap_with_the_coupling_eV": 3.24, "valence_top_at": "near k = (0.49, −0.29, 1.4)", "conduction_bottom_at": "zone-boundary point k = (0, 0, 1.5)", "valence_spin_splitting_meV": 17, "conduction_spin_splitting_meV": 0, "conduction_spin_splitting_coefficient_α_eV_Å": 0.06}, "ground_state": {"method": "r²SCAN+rVV10", "program": "dft", "energy_above_hull_meV_per_atom": 49, "magnetic_order": "none"}, "notes_on_the_results": {"notes": ["Without the coupling, neither edge is a threefold level that lies clear of the other bands, so no split-off energy is given.", "Spins at the valence edge: the band's two branches lie 17 meV apart. The edge is a valley away from the k-points at which time reversal makes them meet, so it has no linear coefficient. Of such points the band comes nearest to the edge at the zone-boundary point k = (0, 0.5, 1), 12 meV lower, near which its branches part by 2αk, with α of 0.10 eV Å roughly along [1 2 0], 0.06 roughly along [1 0 0], and next to nothing at right angles to both.", "Spins at the conduction edge: the band's two branches lie within 1 meV of each other. Near the zone-boundary point k = (0, 0, 1.5) they part by 2αk, with a linear coefficient α of 0.06 eV Å across [0 0 1] and next to nothing along it. The spins circle round the point at right angles to k, in Rashba's pattern. Their component along any one axis makes up at most 49% of their squared length, with each direction of k weighted by its splitting squared. Rashba's pattern makes up 92% of the spins' squared length, with the same weights.", "The remaining notes are on the crystal's structure and ground state.", "The crystal's relaxation moved far from the starting structure."]}, "run_times": {"this_property": ["r²SCAN single point, 2 runs (10 atoms): 7 s (3×3×3 k-mesh) and 16 s (5×5×5 k-mesh) on 4 vCPUs (Intel Xeon).", "r²SCAN single point with band energies, 2 runs (10 atoms, 3×3×3 k-mesh): 24 s (bands at 26 k-points) and 25 s (bands at 52 k-points) on 4 vCPUs (Intel Xeon).", "r²SCAN+SOC single point with band energies (10 atoms, 3×3×3 k-mesh, with a search for the band edges over many further k-points): 75 s on 16 vCPUs (Intel Xeon).", "Together these used 25 vCPU-minutes."]}}